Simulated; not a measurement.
{"formula": "Tm2Co7B3", "space_group": "P6/mmm", "property": "magnetic ground state among collinear orders", "method": {"name": "r²SCAN", "program": "our DFT code", "known_error": "On metals of V to Ni other than oxides and halides in our tests, it told rightly whether a magnet has a net moment or is an antiferromagnet in 82 of 96, made strong magnets' net moments 14% too large on average, and gave moments to 13 of 22 that have no magnetic order. Its competing phases and elements may have used any of our builds. Put on one zero, their energies agreed within 0.13 meV per atom in nine of ten, but about one magnetic run in fifty ended in another state."}, "notes": ["The moments are spins alone, and a site's is that within a sphere whose radius is about 0.4 of its atom's shortest bond.", "A label such as Tm1 counts that element's sites, in the structure's order.", "Moments that are too large can reverse the polarisation's sign, as they do in iron.", "Tm is calculated as trivalent, with its 4f electrons held in the core, so their moment and levels are left out. Its PAW file is pslibrary's, regenerated with an added f projector that was set by agreement with VASP.", "r²SCAN puts the magnetic metals Cr, Fe and Co too low in energy beside many of their compounds, so one that has been made can seem unstable, most of all where that element is among its competing phases.", "In our tests r²SCAN made most magnetic metals' net moments too large, a few by over half. A weak moment can be several times too large, and even a large one may not be real."], "caution": "Some of these results are doubtful; see the notes after them.", "structure": {"cell": {"a": 4.984, "c": 12.584}, "sites": [["Tm", "1a", 0, 0, 0], ["Tm", "1b", 0, 0, 0.5], ["Tm", "2e", 0, 0, 0.2641], ["Co", "2c", "1/3", "2/3", 0], ["Co", "6i", 0.5, 0, 0.1532], ["Co", "6i", 0.5, 0, 0.385], ["B", "2d", "1/3", "2/3", 0.5], ["B", "4h", "1/3", "2/3", 0.2705]], "relaxed_in": "r²SCAN", "starting_structure": "a calculated one from the Materials Project"}, "values": {"magnetic_order_without_4f_moments": "ferromagnetic", "kind_of_order_is_decided_in_this_method": false, "net_moment_without_4f_moments_μB_per_formula_unit": 5.68, "magnetisation_without_4f_moments_T": 0.49, "site_moments_without_4f_moments_μB": {"Tm1": -0.2, "Tm2": -0.03, "Tm3": -0.12, "Co1": 1.91, "Co2": [1.4, 1.33], "Co3": 0.23, "B2": -0.03}, "spin_polarisation_at_fermi_level_percent_without_4f_moments": -41, "list_of_orders": [{"order": "parallel spins", "energy_meV_per_magnetic_atom": 0}, {"order": "spins opposed in none of the Co1–Co2 pairs at 2.41 Å, none of the Co1–Co1 pairs at 2.85 Å and all of the Co2–Co2 pairs at 8.70 Å", "energy_meV_per_magnetic_atom": 2.8}, {"order": "spins opposed in 1/6 of the Co1–Co2 pairs at 2.41 Å, none of the Co1–Co1 pairs at 2.85 Å and none of the Co2–Co2 pairs at 8.70 Å", "energy_meV_per_magnetic_atom": 70}]}, "ground_state": {"method": "r²SCAN", "program": "our DFT code", "energy_above_hull_meV_per_atom": 21}, "notes_on_the_results": {"notes": ["By their coarse meshes of k-points, the list's energies can be several meV off.", "The polarisation is averaged over about 0.1 eV, and is negative since it favours the minority spin.", "The magnetic order is undecided, since the lowest states are too close to rank with confidence. One of them has opposed spins and no net moment, and the values are for another.", "This is the lowest state found from 53 collinear starts. The list's distances and energies, per magnetic atom, are from rougher runs with fewer k-points, on the structure relaxed from parallel spins. With the two compared states relaxed and with the full k-points, the best other state lies 2.4 meV per magnetic atom higher. The list leaves out further states, from +74 up. The atoms that count as magnetic here are 4/7 of the Co.", "In its magnetic order, a distortion shifts atoms by up to 0.03 Å, which is averaged out in the structure that is given.", "The search for the ground state has two passes, and its times and messages cover both. That descent is used where it ends clearly lower. The competing phases had no such descent, so a magnetic one may have a lower state too, which would raise the crystal against it. Other runs, those with parallel spins too, may have ended in higher fillings of the orbitals with no warning, so the differences between the magnetic orders can be off either way.", "The filling of the orbitals can lower the symmetry, and so split sites and k-points that would be equivalent. The space group, polarity and names of k-points here are those of the structure with any slight distortion averaged out. To within 0.01 Å, the relaxed atoms themselves have the space group Cmmm."]}}